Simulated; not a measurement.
{"formula": "Cr2O3", "space_group": "R-3c", "property": "relaxed structure and ground state", "method": {"name": "LDA", "program": "dft", "in_general": "The crystal is relaxed with density functional theory in a plane-wave PAW code, using LDA, the local density approximation, with spin. DFT starts from a learned potential's guess (PET-MAD or PET-OMat) where that lies near the starting structure, and from the starting structure too where the guess goes far. A few collinear magnetic orders are tried wherever a moment survives, and the relaxation keeps the starting symmetry unless such an order lowers it. All this is at 0 K, for perfectly ordered crystals, without zero-point energy, spin–orbit coupling, a Hubbard U or long-range dispersion forces.", "caveats": ["Its PAW files were made for PBE, and in tests two programs' LDA formation energies typically differed by 0.01 eV per atom, and by 0.02 in oxides."]}, "values": {"volume_Å3_per_atom": 8.86, "density_g_per_cm3": 5.7, "formation_energy_eV_per_atom": -2.202, "band_gap_eV": 0.89, "least_direct_gap_eV": 0.89, "magnetic_order": "antiferromagnetic", "net_spin_moment_μB_per_formula_unit": 0.0, "largest_atomic_spin_moment_μB": 1.88}, "structure": {"cell": {"a": 4.72, "c": 13.778}, "sites": [["Cr", "12c", 0, 0, 0.1588], ["O", "18e", 0.3222, 0, 0.25]], "relaxed_in": "LDA", "starting_structure": "a measured one from the Crystallography Open Database", "before_relaxation": {"space_group": "R-3c", "cell": {"a": 4.957, "c": 13.592}, "sites": [["Cr", "12c", 0, 0, 0.1525], ["O", "18e", 0.3057, 0, 0.25]]}}, "measured": ["Measured at an unlisted temperature: a = 4.957 Å and c = 13.592 Å (Sawada, Materials Research Bulletin, 1994; COD 9015000). The relaxed volume is 8.1% smaller. In the measured cell, the relaxed fractional coordinates put every atom within 0.09 Å of its measured place."], "notes_on_the_results": {"notes": ["Relaxed Cr₂O₃: space group R-3c, 10 atoms in the primitive cell, 8.86 Å³ per atom, 5.70 g/cm³", "Neighbours: Cr has 6 O (3 at 1.91 and 3 at 1.97 Å) [CrO₆ octahedron, angles 84 to 93°]. O has 4 Cr (2 at 1.91 and 2 at 1.97 Å). The shortest Cr–Cr distance is 2.51 Å.", "Formation energy: −2.202 eV per atom, from bcc Cr (space group Im-3m) and O₂ molecules.", "Magnetism: antiferromagnetic, with no net moment. Spins are opposed in all of the Cr–Cr pairs at 2.51 Å and in all at 2.73 Å. The spins form alternating (012) layers, 1.3 to 2.2 Å apart. The moments within atomic spheres, whose radii are about 0.4 of each atom's shortest bond and so grow with it, are Cr ±1.88 μB.", "This is the lowest state found from 18 collinear starts. On one structure close to the final one, rougher runs with fewer k-points give the states these energies in meV per Cr, by the share of Cr–Cr pairs that are opposed: this order (all at 2.51 Å, all at 2.73 Å and none at 3.56 Å), −336; all at 2.51 Å, 2/3 at 2.73 Å and 1/3 at 3.56 Å, −248; none at 2.51 Å, all at 2.73 Å and all at 3.56 Å, −209; all at 2.51 Å, none at 2.73 Å and all at 3.56 Å, −56; parallel, 0. With each relaxed and with the full k-points, this state lies 251 meV per Cr below parallel spins. The list leaves out further states, from −53 up. In the list, the states at −209, −56 and 0 are metals.", "Band gap (LDA): 0.89 eV, direct, at a point near k = (0.02, 0.02, 0.5). The valence bands are as high at Γ, to within 0.01 eV. Here k is in the reciprocal axes of the conventional cell."]}, "run_times": {"this_calculation": ["LDA single point, 23 runs: from 1 s (10 atoms, 5×5×5 k-mesh, light settings) to 35 s (20 atoms, 108 k-points, spin-polarised, light settings) on 4 vCPUs (Intel Xeon), summing to 3.8 min.", "LDA single point (20 atoms, 210 k-points, spin-polarised): 48 s on 16 vCPUs (Intel Xeon).", "LDA relaxation, 3 runs (10 atoms, spin-polarised): from 39 s (100 k-points, 10 steps) to 2.5 min (6×6×6 k-mesh, 6 steps) on 4 vCPUs (Intel Xeon), summing to 4.5 min.", "LDA relaxation, 5 runs (spin-polarised): from 34 s (20 atoms, 96 k-points, 2 steps) to 93 s (10 atoms, 448 k-points, 10 steps) on 16 vCPUs (Intel Xeon), summing to 4.6 min.", "LDA single point with band energies (10 atoms, 448 k-points, bands at 166 k-points, spin-polarised): 14 s on 16 vCPUs (AMD EPYC).", "LDA single point with band energies, 2 runs (10 atoms, 448 k-points, spin-polarised): 19 s (bands at 12 k-points) and 28 s (bands at 30 k-points) on 4 vCPUs (Intel Xeon).", "Together these used 2.1 vCPU-hours."]}}